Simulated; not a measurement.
{"property": "adsorption energy", "adsorbate": "HF", "adsorbate_name": "hydrogen fluoride", "adsorbate_formula": "HF", "surface": "a free sheet of graphene", "series": ["Adsorption of the hydrides of C, N, O and F on a free sheet of graphene, changing the element", "Adsorption of the hydrogen halides on a free sheet of graphene, changing the halogen", "Adsorption of fluorinating gases on a free sheet of graphene, changing the gas", "Adsorption of HF on layered materials, changing the material"], "definition": "The energy of the slab with one adsorbate, less those of the relaxed clean slab and the free adsorbate, so that a negative one means binding. It has no zero-point, thermal or spin–orbit term.", "method": "Plane-wave PAW DFT, with a dipole correction and Gaussian smearing of 0.2 eV, extrapolated to none. r²SCAN+rVV10 relaxed the slabs at a cutoff of 570 eV with a shifted 3×3 mesh. rev-vdW-DF2 and RPBE-D3 are self-consistent single points on those structures, at 510 eV. D3 is the dftd3 library's, with zero damping for RPBE. The free adsorbate is in a box, at Γ with 0.01 eV of smearing. The DFT code's cutoffs are the middle of a smooth edge, and its single points have its search for lower electronic states. The slab's runs have no spin.", "slab": "The sheet has the bulk crystal's lattice, and one atom is held so that it can't drift. Its cell has 50 C, and one adsorbate on one side, which is 0.77 per nm².", "search": "The learned potential PET-MAD with D3 and another learned potential proposed poses from 208 starts and 24 further moves. DFT took a few steps in 10 trials, and went on to relax 4. The search was for the whole molecule, and didn't look for its reactions, whose products may lie much lower. Starts were put in contact, so a barrier may lie between the gas and a structure here.", "known_errors": "Against 9 measured energies of hydrocarbons, N₂ and CO on graphite or graphene, r²SCAN+rVV10 passed our check. It missed them by 0.01 eV on average (3% of their mean), and changes between like cases by 0.02 eV (7%). The other methods' errors in the energies were 6% in rev-vdW-DF2 and 6% in RPBE-D3. None of those adsorbates had F, so this case counts as unchecked. In 76 adsorptions of molecules on silicon and, less often, its oxide and nitride, mostly weak ones, the mean differences from our values corrected to CCSD(T) were 8% (0.05 eV) for r²SCAN+rVV10, 10% for rev-vdW-DF2, 12% for ωB97M-V, 15% for RPBE-D3 and 17% for HSE06-D3. In 70 random cases, two searches that were at least as thorough as this one differed by over 0.05 eV in five (by up to 1.2 eV, or about 50%), and in a sixth only one of them found a minimum with the molecule whole. So a lower structure is missed in a few per cent or more. In 25 cases, 1.3 to 2 times the area moved the energy by 0.02 eV on average (1%), and 0.19 at most. In 27 cases on nine crystalline faces, a slab half as thick again moved it by 0.01 eV on average (1%) and 0.08 at most, but on rutile TiO₂(110) the thickness moved it by up to 0.3 eV (12%).", "adsorption_energy_eV": {"r²SCAN+rVV10": -0.15, "rev-vdW-DF2": -0.13, "RPBE-D3": -0.16}, "agreement": "The 3 functionals agree on the sign. They span 0.03 eV, or 20% of r²SCAN+rVV10's value.", "in_r²SCAN+rVV10": {"geometry": {"about": "A bond here is a distance within 0.4 Å of the sum of two covalent radii, or 0.3 Å with H.", "binding": "No atom of it is within bonding distance of the surface, and it has no ordinary hydrogen bond.", "pair_that_comes_nearest_to_a_bond_ang": {"adsorbate H to surface C": 2.17}, "height_of_its_lowest_F_over_the_outermost_C_ang": 3.09, "its_most_changed_bonds_free_and_adsorbed_ang": {"F–H": [[0.921, 0.927]]}, "largest_move_in_the_slab_but_for_H_ang": {"C": 0.02}, "shortest_distance_to_its_periodic_images_ang": 12.27}, "parts_of_the_energy_eV": {"straining_the_slab": 0.0, "straining_the_adsorbate": 0.01, "joining_the_two_in_those_shapes": -0.16}, "rVV10's_term_within_the_whole_eV": -0.05, "bader_charges_e": {"net_on_the_adsorbate's_atoms": -0.03}, "dipole_of_the_free_adsorbate_debye": 1.79, "work_function_clean_and_covered_eV": [4.27, 4.82], "vibrations": {"about": "Harmonic and unscaled. The slab is fixed. Modes against the surface are rough, and those under 100 cm⁻¹ aren't listed.", "free_per_cm": [4092], "adsorbed_per_cm": [3930, 234, 228, 105], "change_of_zero_point_energy_on_adsorption_eV": 0.03}, "structure": {"about": "In Å, from the slab's nearest atom, with z along the outward normal.", "cell_ang": [[12.274, 0.0, 0.0], [-6.137, 10.629, 0.0], [0.0, 0.0, 17.0]], "adsorbate": ["F -0.03 0.02 3.10", "H -0.02 0.02 2.17"], "nearest_atoms_of_the_slab": ["C 0.00 0.00 0.00", "C 0.00 1.42 0.00", "C -1.23 -0.71 0.00", "C 1.23 -0.71 0.01", "C -1.23 2.13 0.00", "C -2.46 0.00 0.00", "C 1.23 2.13 0.00", "C -1.23 -2.13 0.01", "C 1.23 -2.13 0.01", "C 2.46 0.00 0.01", "C -2.46 1.42 0.00", "C 2.46 1.42 0.00", "C 0.00 -2.83 0.01"]}}, "orbital_levels_from_the_vacuum_eV": {"about": "An empty level within 1.2 eV of the vacuum is left out.", "r²SCAN+rVV10": {"free_adsorbate": {"highest_filled": -10.07}}}, "runs_below": "They are those on the slab with its adsorbate, and any that ran out of memory. The references' had like inputs, and are left out with their warnings. The first steps were stopped after six on purpose, which the DFT code can call a failure.", "run_times": ["relaxations with a learned potential, and not DFT (52 atoms): 12 s on one shared H100.", "search for poses with the learned potential PET-MAD-S 1.6.0 and D3 (52 atoms): 304 s on 16 vCPUs (Intel Xeon).", "r²SCAN+rVV10 first steps from several poses in the DFT code, 3 runs (52 atoms): 162 to 436 s each on 8 vCPUs (AMD EPYC).", "r²SCAN+rVV10 relaxation, 3 runs (52 atoms): 202 to 245 s each on 8 vCPUs (AMD EPYC).", "r²SCAN+rVV10 forces at displaced structures, for vibrations, in the DFT code (52 atoms): 388 s on 8 vCPUs (AMD EPYC).", "r²SCAN+rVV10 single point (52 atoms): 84 s on 8 vCPUs (AMD EPYC).", "rev-vdW-DF2 and RPBE single points (52 atoms): 52 s on 8 vCPUs (AMD EPYC)."]}